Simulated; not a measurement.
{"fragment": "CH3CH(CH3)OH", "formula": "C3H8O", "covered_by": "Me-amd*, 4 in the cell, or 2.5 a nm²", "abbreviations": {"Me-amd": "N,N'-dimethylacetamidinate, C4H9N2"}, "face": "Ir(111)", "about": "Part of a network of reactions for the thermal atomic layer deposition of Ir on itself. The slab was cut from the crystal at rev-vdW-DF2's lattice (a = 3.859 Å), and is 11.1 Å thick, with its lowest 67% of atoms held. In rev-vdW-DF2's tests of this slab with Cl, CO and an adatom, a finer k-mesh than the energies' moved an energy of adsorption by up to 0.02 eV (1.0%), a wider cell (where the site was the same) by 0.05 eV (2.3%), and more held layers by 0.06 eV (2.9%), where the percentages are of those energies' mean size.", "method": "Plane-wave PAW DFT in our DFT code. rev-vdW-DF2 made the structures and vibrations, from starts that learned potentials proposed, and r²SCAN+rVV10, optB88-vdW and RPBE are single points on those structures. optB88-vdW is close kin to rev-vdW-DF2, so their agreement shows little. RPBE has no dispersion, so it binds large fragments too weakly, to the slab and to each other. A star marks what is adsorbed. Energies are electronic, with no zero-point energy unless they say so. PET-MAD ran with D3 dispersion. The slab is Ir150, with its lowest 100 atoms held, in a cell of 1.61 nm² by 30 Å, with a dipole correction. Its k-mesh is 2×2 shifted for structures and 3×3 shifted for energies, which are extrapolated from a Gaussian smearing of 0.2 eV. Each energy had a search for lower electronic states. rev-vdW-DF2's also tested for a magnet, and the other methods have spin only where it found one. In a bond or a structure the slab's atoms are marked (s) and the layer's (l), and z is from the slab's highest atom under the layer alone. Atoms count as bonded within 1.22 times the sum of their covalent radii plus 0.1 Å, and hollows of different stacking aren't told apart. Wavenumbers are with the slab held still, so by the reduced mass the stretch of a bond to one of its atoms is too low, by up to about half where that atom is much the lighter. The layer is held still too, so the stretch of a heavy atom's bond to one of its light atoms can be several times too low. The layer's copies are spectators, and whatever the equation names is added to them. Every structure has that same count, which stay whole on the slab but are arranged anew, and its energy is taken against the layer alone, as its own search arranged it, which needn't be the lowest way. What is added can squeeze the spectators into the rest of a small cell, which can cost more than on a wide face at this coverage. Only a metal atom that is added, bare or in a complex, may bond to spectators, and not if one of its ligands is their like. Any other bond to one counts as another species, and so as another step. Whether such a layer would form, or last at a process's temperature, isn't tested here.", "the_layer_alone_in_rev-vdW-DF2": {"copies_by_their_bonds": {"N to 1 Ir (×2)": 4}}, "known_errors": ["Against 9 binding energies of H, O and small molecules on Ru, Rh and Ir, derived from measurements, the mean absolute error was 0.33 eV (29% of the mean size) in rev-vdW-DF2, 0.49 (43%) in r²SCAN+rVV10, 0.33 (29%) in optB88-vdW and 0.29 (25%) in RPBE. In rev-vdW-DF2, all of them were too strong. RPBE's error is mostly that of NH₃ and two alkanes, which it binds too weakly or not at all. In rev-vdW-DF2, 7 differences between them of over 0.2 eV (0.61 on average) were 25% off, and 100% had the right sign. So rev-vdW-DF2 missed our pass mark (0.2 eV and 25%, with differences under 50% off and 85% right in sign). Trends between faces are barely tested. No measured case had a halogen, a precursor or a large ligand, or was on Mo or a compound.", "That check is of clean faces. Among spectators only two values were checked, water's binding among O on Ru and CO's barrier to burning among O on Rh (with 0.44 of a layer, against the measured 0.5), and the mean absolute error was 0.18 eV (20% of the mean size) in rev-vdW-DF2, 0.33 (37%) in r²SCAN+rVV10, 0.18 (21%) in optB88-vdW and 0.27 (30%) in RPBE. These are too few for a pass.", "A lower arrangement may exist. A fragment that is no step's reactant has seldom had such a start.", "Of 161 random states and tops on covered faces, a search twice as long from another seed found one lower by over 0.1 eV for 29 (18%), by 1.12 eV at most, and only a higher one for 25. It found one for 1 of the 2 that had none.", "In 14 random cases with no spin in the narrower cells, VASP's r²SCAN+rVV10 gave the saddles' heights over their two ends within 0.008 eV of this program's on average (1.0% of their mean size), and 0.04 eV at worst."], "search": "The learned potential PET-MAD relaxed 73 starts, and then 32 changes to the lowest. Another learned potential relaxed the lowest again. DFT relaxed 4 of the proposed structures.", "reaction": "CH3CH(CH3)OH(g) → CH3CH(CH3)OH*", "its_energy_eV": {"covered": {"rev-vdW-DF2": -0.76, "r²SCAN+rVV10": -0.87, "optB88-vdW": -0.94, "RPBE": 0.34, "range": "1.28 eV, 176% of their mean size (0.18 eV without RPBE)", "signs": "differ, but only by RPBE's"}, "clean": {"rev-vdW-DF2": -0.86, "r²SCAN+rVV10": -1.09, "optB88-vdW": -0.91, "RPBE": 0.03}}, "rise_from_the_clean_face_eV": {"rev-vdW-DF2": 0.1, "r²SCAN+rVV10": 0.22, "optB88-vdW": -0.02, "RPBE": 0.3, "range": "0.32 eV, 200% of their mean size (0.24 eV without RPBE)", "signs": "too near zero to tell"}, "in_rev-vdW-DF2": {"bonded": "no bond to the slab", "bonded_on_the_clean_face": "O to 1 Ir", "bonds_to_the_slab_Å": "none, and the nearest contact is 2.51 Å", "own_bonds_Å": {"C1–C5": 1.53, "C5–C7": 1.52, "C5–O11": 1.44}, "bader_charge_e": -0.08, "bader_charges_e": {"C1": 0.01, "C5": 0.51, "C7": 0.03, "O11": -1.07}, "work_function_eV": {"the_layer_alone": 3.1, "with_it": 3.3}, "wavenumbers_cm-1": "51 65 72 84 96 134 223 271 365 400 417 473 807 897 909 930 1079 1109 1133 1248 1318 1337 1347 1368 1421 1424 1436 1448 2866 2904 2938 2975 2978 2998 3014 3295", "to_the_nearest_spectators_Å": ["H6–H(l) 2.21", "O11–H(l) 2.60", "O11–C(l) 3.04"], "structure_Å": "C1 0.00 0.00 3.72; H2 0.25 0.52 2.78; H3 -1.08 0.14 3.90; H4 0.56 0.46 4.55; C5 0.35 -1.48 3.61; H6 -0.25 -1.92 2.78; C7 0.06 -2.24 4.90; H8 0.25 -3.32 4.77; H9 0.73 -1.87 5.70; H10 -0.98 -2.10 5.22; O11 1.74 -1.67 3.31; H12 1.84 -1.60 2.33; H(l) -2.29 -2.63 2.30; H(l) 2.19 -4.22 3.13; C(l) 4.16 0.06 2.70"}, "notes": ["Some of the clean face's values are from a cell of another width.", "CH3CH(CH3)OH* is bound differently on the clean face (O to 1 Ir), so the two faces' values are of unlike states."], "run_times": ["a search for a fragment's layers with the learned potential PET-MAD (270 atoms): 10,262 s on 16 vCPUs (AMD EPYC).", "anneals by molecular dynamics, and relaxations with a learned potential, and not DFT (210 atoms): 48 s on one shared H100.", "relaxations with a learned potential, and not DFT, 2 runs (210 to 222 atoms): 1 to 2 s each on one shared H100.", "rev-vdW-DF2 relaxation of a slab in our DFT code, 8 runs (210 to 222 atoms): 375 to 769 s each on 16 vCPUs (AMD EPYC).", "rev-vdW-DF2 single point on a slab in our DFT code, with a search for lower electronic states, 2 runs (210 to 222 atoms): 811 to 1,086 s each on 32 vCPUs (AMD EPYC, Intel Xeon).", "a search for a fragment's poses with the learned potential PET-MAD (162 atoms): 1,286 s on 16 vCPUs (Intel Xeon).", "a search for a fragment's poses among spectators with the learned potential PET-MAD (222 atoms): 2,295 s on 16 vCPUs (Intel Xeon).", "r²SCAN+rVV10 single point on a slab in our DFT code, with a search for lower electronic states, 2 runs (210 to 222 atoms): 388 to 612 s each on 32 vCPUs (AMD EPYC, Intel Xeon).", "optB88-vdW single point on a slab in our DFT code, with a search for lower electronic states, 2 runs (210 to 222 atoms): 152 to 194 s each on 32 vCPUs (AMD EPYC, Intel Xeon).", "RPBE single point on a slab in our DFT code, with a search for lower electronic states, 2 runs (210 to 222 atoms): 166 to 217 s each on 32 vCPUs (AMD EPYC, Intel Xeon).", "rev-vdW-DF2 single point on a slab in our DFT code, with a search for lower electronic states (210 atoms): 254 s on 16 vCPUs (Intel Xeon).", "rev-vdW-DF2 force constants of an adsorbate by finite differences in our DFT code, 2 runs (222 atoms): 2,003 to 5,220 s each on 16 vCPUs (AMD EPYC, Intel Xeon)."]}